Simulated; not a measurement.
{"formula": "Ca3GaAlSn2", "space_group": "Imm2", "property": "optical response and colour of a metal", "method": {"name": "r²SCAN", "program": "dft", "known_error": "In our tests on 21 metals, its reflectance near 633 nm missed the measured one by 4 percentage points in the median, but by 19 to 28 in copper, TiN and AuAl₂, and in an earlier test by 38 in VN."}, "notes": ["The spectrum is that of independent particles, without local fields or spin–orbit coupling. The free electrons' damping isn't calculated, but taken as 0.1 eV. The transitions between bands are smeared by 0.1 eV, and their lifetimes, which would smooth peaks and dips, are left out.", "A reflectance is a flat surface's at normal incidence, and the colour is that of its mirror reflection in daylight. They and ε are means over polarisations. The film is free-standing and has that mean ε, and the sunlight is AM1.5G. The sphere is far smaller than the wavelength, and a value for a range is a mean over photon energy.", "The lowest plasmon is taken as the first energy at which ε₁ rises through zero with an ε₂ under 2, or under 5 if that zero is sharp. The strongest peak of energy loss can lie far higher. Over 8 eV ε₁ often grazes zero, so the plasmon can be many eV wide, and another zero could have counted. Its energy hasn't been tested against measurement."], "values": {"unscreened_plasma_energy_of_free_electrons_eV": 2.63, "least_unscreened_plasma_energy_over_polarisations_eV": 1.26, "polarisation_of_plasmon_and_onset": "along b", "lowest_plasmon_eV": 12.6, "interband_onset_eV": null, "reflectance_percent": {"450 nm": 48, "550 nm": 47, "633 nm": 46, "650 nm": 45}, "permittivity_at_633_nm": {"ε1": 14, "ε2": 18}, "interband_ε2": {"0.5 eV": 5.1, "0.75 eV": 5.8, "1 eV": 10, "1.25 eV": 12, "1.5 eV": 10, "2 eV": 19, "3 eV": 14, "5 eV": 5.8}, "colour_CIELAB": {"L*": 74, "a*": 0, "b*": -1, "C*": 1}, "sunlight_absorbed_by_an_opaque_piece_percent": 56, "daylight_through_a_10_nm_film_percent": 22, "width_of_hyperbolic_range_eV": 0.55, "absorption_of_a_small_sphere_in_water_um2_per_um3": {"400 to 700 nm": 11, "700 to 1350 nm": 4.5}, "mean_interband_ε2_from_800_to_2500_nm": 8.8}, "structure": {"cell": {"a": 4.356, "b": 4.678, "c": 19.03}, "sites": [["Ca", "2a", 0, 0, 0], ["Ca", "2a", 0, 0, 0.3638], ["Ca", "2b", 0, 0.5, 0.6786], ["Ga", "2b", 0, 0.5, 0.117], ["Al", "2b", 0, 0.5, 0.2445], ["Sn", "2a", 0, 0, 0.5356], ["Sn", "2a", 0, 0, 0.8261]], "relaxed_in": "r²SCAN", "starting_structure": "a calculated one from the Open Quantum Materials Database"}, "ground_state": {"method": "r²SCAN", "program": "dft", "energy_above_hull_meV_per_atom": 5, "magnetic_order": "none"}, "notes_on_the_results": {"notes": ["The free electrons' plasma energy is 2.63 eV (3.1 along a, 3.1 along b and 1.3 along c). The plasmon is given for light polarised along b, where the crystal conducts best. That polarisation's ε₁ first rises through zero at 1.00 eV, but with an ε₂ of 3.4 that is too damped to count as a plasmon. With such a loss a zero counts only if its width is under a fifth of its energy, and this one's width is 0.25 eV, which depends on the assumed damping. The lowest zero that is sharp, or has little loss, is the plasmon at 12.60 eV. By axis, the lowest plasmons are: 0.67 eV along a, none under 8 eV (a zero at 1.00 eV is too damped) along b and none under 8 eV (a zero at 0.24 eV is too damped) along c.", "Up to 8 eV, the mean ε₂ of the transitions between bands has a local peak of 20 at 2.3 eV. For light polarised along b, the ε₂ of the transitions between bands is already over 1 at 0.3 eV, the lowest energy that is looked at, so no onset is given. A clear window, in which it stays under 1 just above the plasmon, is looked for only where the plasmon lies under 5 eV.", "At 633 nm, by axis, ε is 17 + 26i along a, 9.0 + 12i along b and 16 + 16i along c. Depending on the polarisation, it reflects 53% along a, 40% along b and 46% along c, a contrast of 13 points.", "Between 0.5 and 5 eV, a small sphere of it in water absorbs with its most prominent peak at 0.91 eV, where its cross-section for each volume is 8.7 μm² per μm³ and ε is −2.6 + 4.0i for the polarisation that absorbs most. By 5 eV that cross-section has risen further, to 92. The sphere's plasmon needs ε₁ near −3.5 and a small ε₂.", "From 0.3 eV, the lowest energy that is looked at, to 0.85 eV the crystal is hyperbolic: ε₁ is negative for one polarisation and positive for another, and in both larger in size than ε₂. The loss matters least at 0.38 eV, where ε is −42 + 16i along a, −44 + 27i along b and 17 + 3.7i along c. Its upper end is set by the negative ε₁, and just beyond it ε is −4.4 + 4.6i along b."]}, "run_times": {"this_property": ["r²SCAN single point with independent-particle optics (7 atoms, 320 k-points, 160-point k-mesh for the optics, 107 bands, k·p interpolation between the k-points): 1.7 min on 4 vCPUs (AMD EPYC)."]}}